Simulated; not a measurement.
{"formula": "Rb6Si10O23", "space_group": "Amm2", "property": "orbital make-up of the electronic states", "method": {"name": "r²SCAN, with Löwdin's projections of the states", "program": "our DFT code", "known_error": "In our tests on 61 crystals, our DFT code and VASP agreed within 0.05 eV on a centre and 1 point on a share nine times in ten, but another choice of orbitals often changes a share by 10 to 60% of itself, and typically moves a centre by 0.1 eV, or by 0.3 for an early metal's d and 0.7 for a metal's p."}, "notes": ["Our DFT code projects the states on free atoms' orbitals, made orthogonal by Löwdin's method, and our own script averages over energy, so counts and shares are approximate.", "A shell's centre is the mean energy of the middle 80% of its filled states, over all its element's atoms, and its marks are the means around their 10% and 90% points. Its count includes its share of the bonds, so a formally empty shell has one too.", "What a shell has below the lowest energy that is counted, as in the 2s bands of N, O and F, is left out, so its count can be short.", "Energies are from the valence-band top, and states are counted down to −12 eV, or −17 for Rb 4p. A shell may have gaps between its marks, so its centre is a mean and needn't be a level. Weight in a distant band can pull a mark far out, and the centre too.", "The shares of the highest filled and the lowest empty state are means over any states that are degenerate with them. Those within 0.3 eV can differ, since a flatter band nearby can outweigh that state.", "These states are calculated without spin–orbit coupling, which would split Rb 4p.", "The remaining notes are on the crystal's structure and ground state.", "The gap in r²SCAN is typically 20 to 30% too narrow, by our tests."], "caution": "Some of these results are doubtful; see the notes after them.", "structure": {"cell": {"a": 8.06, "b": 16.308, "c": 9.344}, "sites": [["Rb", "2a", 0, 0, 0], ["Rb", "2b", 0.5, 0, 0.0076], ["Rb", "4d", 0, 0.1215, 0.6356], ["Rb", "4e", 0.5, 0.1189, 0.6487], ["Si", "4c", 0.1997, 0, 0.3559], ["Si", "8f", 0.1906, 0.1955, 0.9734], ["Si", "8f", 0.3119, 0.1731, 0.2745], ["O", "2a", 0, 0, 0.3256], ["O", "4c", 0.2481, 0, 0.5184], ["O", "4d", 0, 0.1872, 0.0346], ["O", "4e", 0.5, 0.1854, 0.3337], ["O", "8f", 0.1906, 0.2147, 0.3906], ["O", "8f", 0.2493, 0.1208, 0.881], ["O", "8f", 0.2705, 0.077, 0.2582], ["O", "8f", 0.2999, 0.2159, 0.1191]], "relaxed_in": "r²SCAN", "starting_structure": "a measured one from the Crystallography Open Database"}, "values": {"filled_shells": {"Rb 4p": {"electrons_per_atom": 6.0, "centre_eV": -8.73, "lower_mark_eV": -9.0, "upper_mark_eV": -8.5}, "Si 3p": {"electrons_per_atom": 0.9, "centre_eV": -4.94, "lower_mark_eV": -7.8, "upper_mark_eV": -1.4}, "O 2p": {"electrons_per_atom": 5.2, "centre_eV": -2.94, "lower_mark_eV": -7.1, "upper_mark_eV": -0.3}}, "shares_within_0.3_eV_of_the_valence_band_top_percent": {"O 2p": 94, "Si 3p": 3, "the rest": 3}, "shares_within_0.3_eV_of_the_conduction_band_bottom_percent": {"O 2p": 2, "Si 3p": 1, "the rest": 97}, "shares_of_the_highest_filled_state_percent": {"O 2p": 95, "Si 3p": 2, "the rest": 3}, "shares_of_the_lowest_empty_state_percent": {"O 2p": 1, "the rest": 99}}, "ground_state": {"method": "r²SCAN", "program": "our DFT code", "energy_above_hull_meV_per_atom": 0, "magnetic_order": "none"}, "notes_on_the_results": {"notes": ["The highest energy at which Rb 4p holds most of the states is −8.46 eV, with no empty range between that and the next filled states.", "The rest of the states lies in shells that aren't named, such as most elements' outer s, or in no orbital, as between the atoms. At the conduction-band bottom it is so large that the named shells are a poor description. Most metals' empty p shells aren't projected on, so their neighbours' counts and shares take in part of that weight."]}, "run_times": {"this_property": ["Our DFT code, r²SCAN single point with density of states (39 atoms, 3×3×3 k-mesh, 7×7×7 k-mesh for the density of states): 1.8 min on 16 vCPUs (AMD EPYC)."]}}